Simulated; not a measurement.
{"formula": "Mn24Al5", "space_group": "I-43m", "property": "magnetic moments under pressure", "method": {"name": "r²SCAN, from cells of slightly less and more volume with the shape and atoms relaxed, at 0 K", "program": "dft", "known_error": "In our tests of r²SCAN on three strongly magnetic metals, the net moment's fall with pressure was within 12% of the measured one in two of them, but three times too small in YFe₂, and in 29 crystals whose d ln m/d ln V was 1 or more, another meta-GGA found no magnetic order in half, and typically differed by a factor of two in the rest."}, "notes": ["r²SCAN can give V, Cr or Mn moments that are too large, or that the real metal lacks, and may then make it far too soft. In one test, on ten metals in which a third or more of the atoms were of those elements and had at least 1 μB, three bulk moduli were 24 to 43% below the measured ones, and the rest within 18%.", "The remaining notes are on the crystal's structure and ground state.", "r²SCAN can give a metal moments that are too large, or that the real one lacks, and can choose the wrong order.", "r²SCAN's large moments on Mn made several metals' volumes over 5% too large in our tests."], "caution": "The crystal's structure or ground state is in some doubt; see the notes after the results.", "values": {"log_moment_slope_with_log_volume": 1.27, "hydrostatic_bulk_modulus_GPa": 72.7}, "structure": {"cell": {"a": 9.223}, "sites": [["Mn", "24g", 0.0884, 0.0884, 0.2787], ["Mn", "24g", 0.1435, 0.1435, 0.5321], ["Al", "2a", 0, 0, 0], ["Al", "8c", 0.3172, 0.3172, 0.3172]], "relaxed_in": "r²SCAN", "starting_structure": "a calculated one from the Alexandria database"}, "ground_state": {"method": "r²SCAN", "program": "dft", "energy_above_hull_meV_per_atom": 74, "magnetic_order": "antiferromagnetic"}, "notes_on_the_results": {"notes": ["With 2% less and more volume (steps of 0.02 in ln V), and the shape and atoms relaxed, in the same magnetic order, the pressure changes by +1.51 and −1.40 GPa, which is a bulk modulus of 72.7 GPa.", "The integral of the spin density's size, which is 2.76 μB per atom, changes by −2.60% when squeezed and by +2.48% when stretched, so d ln m/d ln V is 1.27.", "The remaining notes are on the crystal's structure and ground state.", "A non-collinear magnetic order, of which none was calculated, is likely to be lower.", "In its magnetic order, a distortion strains the crystal by up to 1.0% and shifts atoms by up to 0.08 Å, which is averaged out in the structure that is given."]}, "run_times": {"this_property": ["r²SCAN relaxation in a fixed cell, 7 runs (58 atoms, 128 k-points, spin-polarised): from 3.8 min (1 step) to 8.2 min (5 steps) on 16 vCPUs (AMD EPYC), summing to 42 min."]}}